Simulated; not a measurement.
{"formula": "Sc3Rh2Ga", "space_group": "P4/mmm", "property": "Bader charges", "method": {"name": "r²SCAN, with Bader's analysis of the density", "program": "our DFT code", "known_error": "In our tests on over 100 crystals, our DFT code's and VASP's mean charges of an element differed by 0.01 e in the median, and by about 0.3 e at most, in perchlorates, where our DFT code's match a calculation with all the electrons."}, "notes": ["Sites are numbered by element in the order of the structure's list, and are given only where an element's atoms differ by 0.05 e or more.", "A Bader charge is not an oxidation state: in a salt it's usually smaller, and in an alloy it also counts how the atoms share the space.", "Our own script averages the atoms' charges, and gives any maximum of the density on a bond between two like atoms of a non-metal or metalloid to those atoms.", "Electrons between the atoms, as in an electride, count as an atom's unless the density has a maximum there."], "values": {"mean_charges_e": {"Sc": 1.53, "Rh": -1.68, "Ga": -1.24}, "charges_of_unlike_sites_e": {"Sc1": 1.59, "Sc2": 1.51}, "mean_basin_volumes_Å3": {"Sc": 10.7, "Rh": 24.0, "Ga": 23.6}}, "structure": {"cell": {"a": 3.248, "c": 9.824}, "sites": [["Sc", "1a", 0, 0, 0], ["Sc", "2g", 0, 0, 0.3231], ["Rh", "2h", 0.5, 0.5, 0.1649], ["Ga", "1d", 0.5, 0.5, 0.5]], "relaxed_in": "r²SCAN", "starting_structure": "a calculated one from the Alexandria database"}, "ground_state": {"method": "r²SCAN", "program": "our DFT code", "energy_above_hull_meV_per_atom": 15, "magnetic_order": "none"}, "run_times": {"this_property": ["Our DFT code, r²SCAN single point with Bader charges (6 atoms, 864 k-points): 16 s on 4 vCPUs (AMD EPYC)."]}}